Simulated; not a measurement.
{"material": "amorphous SiO₂/largely crystalline HfO₂ with an oxide layer of 75% Dy and 25% Rb", "family": "dipole layers between amorphous silica and largely crystalline hafnia", "design": {"dopant": "Rb", "codopant": "Dy", "share": 75}, "added_cations_1e14_per_cm2": {"Dy": 5.44, "Rb": 1.81}, "method": "Learned potentials made this structure. NEP89 quenched the two films, and PET-MAD relaxed them, and then, with every mass set to 25 u, melted the middle of the stack at 5000 K, held it at 3200 K for 4.5 ps, cooled it to 1400 K in 9 ps and then to 100 K, and relaxed it. r²SCAN in our DFT code at 500 eV (PAW, Γ point, dipole correction) then relaxed it for up to 12 steps, towards 0.12 eV/Å. Atoms tagged 0 stayed where the potentials put them, and those tagged 2 moved as one body. The undoped stacks' and crystalline oxides' values were calculated beforehand in our DFT code, with the same PAW files. A threshold shift is the vacuum step of a blank, which is the same stack with a layer of HfO₂, less this stack's. The learned potential is poor for open 4f shells, so it melted Y in place of Dy, and only the DFT relaxation tells the two apart. There Dy is trivalent, with its 4f electrons held in the core, so their levels are left out of the gap.", "check_against_measurements": "This method missed its check: for six elements, differences between mean shifts were 0.32 V off, where 0.25 was allowed and predicting no change gives 0.44. That supports a large change's direction, and not its size. The other quantities are unchecked. Measured with Dy alone, in other stacks: about −0.25 V from a 1 nm cap, of which an unknown share reached the interface (Van Elshocht et al., Journal of Vacuum Science and Technology B 27, 209, 2009). No measured shift was compared for Rb.", "limits": "There is no silicon channel, gate metal or fixed charge, and the layer was put at the interface by hand. The potentials have no explicit long-range electrostatics. PET-MAD's energies favour large dipoles more than r²SCAN's do, so it probably exaggerates differences between layers. The slab's free faces can set its gap. The melt's height is fixed by an assumed volume for each oxide, which the added thickness mostly repeats.", "note": "This is one small glass. Its step scatters from glass to glass by 0.6 to 1.2 V, depending on the layer, so only the mean of many is a prediction. A state's shares are as our DFT code divides it among the atoms, and another division would give other shares.", "caution": "Some of these results are doubtful; see the notes after them.", "zero_of_the_shifts": "The blank only adds HfO₂ to HfO₂, which should shift nothing, yet its vacuum step lies 0.26 ± 0.05 V from that of the stack with no layer, for an unknown cause. So the zero of these shifts is unsure by about that much, and those from the blank were mostly more negative than the measured ones.", "threshold_shift_of_all_cells_V": {"mean": -0.789, "standard_error": 0.092, "cells": 127, "mean_from_the_stack_with_no_layer": -0.521}, "r2SCAN": {"vacuum_step_hafnia_less_silica_eV": 0.455, "slab_gap_eV": 3.537, "highest_filled_state_shares": {"O": 0.95, "Si": 0.0, "Hf": 0.04, "Dy": 0.0, "Rb": 0.0}, "lowest_empty_state_shares": {"O": 0.65, "Si": 0.24, "Hf": 0.01, "Dy": 0.05, "Rb": 0.04}, "threshold_shift_V": -1.339, "largest_force_left_eV_per_angstrom": 0.079, "dopants": {"Dy": {"effective_coordination_number": 4.81, "oxygen_bond_angstrom": 2.252, "share_of_its_oxygens_on_Si": 0.21, "share_of_its_oxygens_on_Hf": 0.75}, "Rb": {"effective_coordination_number": 6.1, "oxygen_bond_angstrom": 3.092, "share_of_its_oxygens_on_Si": 0.71, "share_of_its_oxygens_on_Hf": 0.29}}, "Si_O_Si_bridges": 45, "oxygens_on_one_Si": 6, "O_O_bonds": 0}, "structure_from_the_learned_potentials": {"cell_angstrom": [10.5, 10.5, 29.0], "elements": "O Si O O O O Si O O O Si O O Si O O Si Si Si O O Si O O O Si Si O Si O O O Si O O Si Si O O Si O Si O Si O O O O Si Si O O Si O O Si O O Si O O O O O O O Si O O O Si O O O Hf O O O O O Hf O O Hf O O Hf O O O Hf O O O Hf O O O Hf O Hf O O O O O O O O O O O Hf O O Hf Hf Hf O O Hf O O Hf Hf Hf Hf Hf Hf Hf O O O Hf Hf Hf O O O O O O Hf O Dy Dy O O O O O O Dy O Rb Dy Dy O Rb O Dy O", "tags": "010010001011001101110100101100110100100110001000000100100001011101101111112212221112112212212112212111222112122222112122222121222111111121111212111111111111111111", "positions_angstrom": [[7.891, 5.193, 6.213], [9.301, 1.736, 10.238], [6.822, 0.282, 7.943], [1.609, 0.13, 7.893], [1.722, 2.117, 10.083], [0.536, 1.276, 5.772], [8.693, 3.921, 6.877], [8.406, 7.182, 7.914], [6.676, 6.81, 11.152], [0.491, 7.145, 7.807], [8.935, 4.568, 9.999], [7.781, 1.837, 9.742], [2.058, 3.404, 5.263], [9.74, 7.282, 8.853], [9.708, 6.027, 9.997], [7.232, 9.296, 9.826], [4.563, 2.6, 8.152], [4.05, 8.81, 10.68], [2.735, 3.415, 10.306], [7.472, 4.511, 10.643], [5.439, 8.671, 7.646], [2.29, 9.996, 12.729], [3.94, 5.146, 5.124], [1.858, 6.798, 5.534], [2.625, 4.894, 9.568], [4.308, 0.776, 5.823], [6.087, 5.316, 10.968], [2.655, 9.332, 11.271], [6.03, 9.64, 8.797], [7.02, 7.79, 5.74], [6.436, 7.551, 13.815], [5.203, 8.761, 11.841], [7.302, 1.797, 8.209], [9.713, 8.591, 9.846], [4.41, 7.724, 5.378], [0.564, 7.515, 6.21], [8.573, 9.382, 10.722], [9.622, 7.086, 5.582], [4.414, 2.258, 5.074], [2.339, 2.548, 13.147], [9.18, 0.392, 11.208], [1.221, 1.483, 8.696], [6.127, 2.892, 8.249], [3.434, 6.524, 5.86], [5.463, 4.799, 12.348], [3.928, 3.719, 7.197], [5.436, 10.142, 5.466], [4.317, 1.161, 7.415], [8.194, 6.815, 6.334], [3.628, 3.622, 5.608], [8.135, 2.38, 6.925], [2.666, 3.607, 11.893], [0.884, 2.815, 6.192], [3.536, 6.479, 7.47], [10.134, 1.261, 8.955], [1.424, 10.497, 6.271], [8.848, 4.271, 8.438], [2.868, 0.084, 5.535], [5.616, 8.594, 6.029], [9.69, 3.256, 10.729], [0.703, 9.109, 5.953], [5.16, 5.365, 9.593], [0.778, 2.516, 13.528], [4.714, 9.94, 9.686], [10.112, 3.799, 6.104], [2.78, 1.042, 12.607], [3.745, 6.027, 9.066], [1.507, 2.741, 7.708], [4.072, 2.701, 9.686], [0.736, 9.806, 13.053], [6.558, 7.95, 12.272], [3.687, 7.426, 9.913], [7.99, 9.763, 16.904], [5.429, 9.141, 16.031], [10.13, 0.761, 22.396], [8.382, 10.145, 22.109], [10.278, 3.442, 19.169], [6.63, 9.823, 23.921], [8.381, 7.421, 21.917], [8.378, 2.171, 21.91], [1.806, 5.781, 16.334], [1.496, 7.886, 15.997], [10.146, 6.366, 20.331], [4.879, 8.675, 23.498], [6.588, 6.068, 20.348], [7.751, 0.192, 14.07], [1.379, 8.677, 23.502], [1.379, 4.898, 22.112], [5.14, 3.8, 16.295], [4.879, 10.146, 22.107], [8.379, 3.422, 23.496], [6.396, 3.439, 19.208], [8.38, 4.896, 22.11], [6.873, 8.391, 19.375], [8.844, 6.357, 16.505], [3.131, 2.13, 23.866], [3.134, 7.381, 23.874], [10.336, 5.249, 15.9], [6.63, 6.01, 22.401], [3.06, 0.912, 20.303], [7.285, 9.161, 15.16], [10.102, 1.11, 20.283], [4.877, 4.898, 22.111], [6.626, 7.382, 23.869], [6.629, 2.13, 23.864], [3.199, 3.445, 19.65], [3.155, 6.595, 20.316], [4.876, 7.422, 21.914], [4.321, 9.018, 18.86], [4.877, 2.172, 21.91], [10.126, 2.129, 23.869], [1.379, 10.147, 22.109], [3.129, 0.761, 22.395], [1.376, 7.424, 21.92], [3.219, 9.215, 13.799], [8.552, 2.273, 19.664], [8.381, 8.674, 23.5], [4.846, 2.338, 19.817], [3.128, 9.823, 23.922], [1.376, 2.174, 21.912], [4.878, 3.422, 23.496], [10.131, 9.821, 23.925], [10.127, 7.379, 23.878], [1.351, 7.228, 19.696], [10.129, 6.012, 22.404], [1.418, 2.52, 19.849], [1.378, 3.424, 23.498], [6.631, 0.759, 22.394], [3.128, 6.012, 22.403], [3.469, 8.595, 15.603], [8.092, 5.501, 18.243], [2.89, 10.3, 16.528], [6.681, 0.986, 20.147], [8.295, 6.98, 19.666], [5.018, 7.311, 19.726], [6.228, 4.765, 17.697], [6.629, 4.57, 23.924], [9.443, 7.63, 18.035], [1.322, 9.049, 18.824], [9.003, 7.97, 15.293], [3.587, 6.431, 15.355], [10.129, 4.57, 23.926], [2.85, 10.353, 18.552], [3.127, 4.57, 23.926], [3.476, 2.33, 16.375], [10.352, 9.31, 16.859], [4.598, 1.24, 18.125], [8.06, 8.697, 12.101], [8.511, 1.974, 17.786], [7.07, 5.589, 15.868], [10.401, 0.787, 15.831], [3.467, 2.9, 14.248], [5.269, 5.287, 14.559], [5.0, 6.18, 18.114], [0.078, 7.056, 13.034], [10.447, 2.707, 16.943], [6.345, 10.155, 18.233], [1.593, 1.547, 18.099], [5.639, 1.638, 12.357], [1.646, 6.056, 18.191], [9.888, 0.804, 13.789], [1.941, 3.775, 16.497]]}, "structure_after_r2SCAN": {"cell_angstrom": [10.5, 10.5, 29.0], "elements": "O Si O O O O Si O O O Si O O Si O O Si Si Si O O Si O O O Si Si O Si O O O Si O O Si Si O O Si O Si O Si O O O O Si Si O O Si O O Si O O Si O O O O O O O Si O O O Si O O O Hf O O O O O Hf O O Hf O O Hf O O O Hf O O O Hf O O O Hf O Hf O O O O O O O O O O O Hf O O Hf Hf Hf O O Hf O O Hf Hf Hf Hf Hf Hf Hf O O O Hf Hf Hf O O O O O O Hf O Dy Dy O O O O O O Dy O Rb Dy Dy O Rb O Dy O", "tags": "010010001011001101110100101100110100100110001000000100100001011101101111112212221112112212212112212111222112122222112122222121222111111121111212111111111111111111", "positions_angstrom": [[7.891, 5.193, 6.213], [9.307, 1.751, 10.224], [6.822, 0.282, 7.943], [1.609, 0.13, 7.893], [1.719, 2.141, 10.073], [0.536, 1.276, 5.772], [8.693, 3.921, 6.877], [8.406, 7.182, 7.914], [6.743, 6.858, 11.106], [0.491, 7.145, 7.807], [8.938, 4.577, 10.0], [7.788, 1.853, 9.733], [2.058, 3.404, 5.263], [9.74, 7.282, 8.853], [9.714, 6.033, 9.981], [7.247, 9.302, 9.806], [4.563, 2.6, 8.152], [4.055, 8.818, 10.681], [2.748, 3.429, 10.304], [7.478, 4.524, 10.648], [5.439, 8.671, 7.646], [2.322, 10.092, 12.692], [3.94, 5.146, 5.124], [1.858, 6.798, 5.534], [2.638, 4.902, 9.549], [4.308, 0.776, 5.823], [6.116, 5.373, 10.974], [2.663, 9.339, 11.27], [6.03, 9.64, 8.797], [7.02, 7.79, 5.74], [6.51, 7.593, 13.79], [5.217, 8.744, 11.824], [7.302, 1.797, 8.209], [9.724, 8.607, 9.815], [4.41, 7.724, 5.378], [0.564, 7.515, 6.21], [8.593, 9.408, 10.698], [9.622, 7.086, 5.582], [4.414, 2.258, 5.074], [2.384, 2.595, 13.126], [9.214, 0.4, 11.167], [1.221, 1.483, 8.696], [6.127, 2.892, 8.249], [3.434, 6.524, 5.86], [5.502, 4.922, 12.376], [3.928, 3.719, 7.197], [5.436, 10.142, 5.466], [4.317, 1.161, 7.415], [8.194, 6.815, 6.334], [3.628, 3.622, 5.608], [8.135, 2.38, 6.925], [2.72, 3.66, 11.879], [0.884, 2.815, 6.192], [3.536, 6.479, 7.47], [10.129, 1.287, 8.924], [1.424, 10.497, 6.271], [8.848, 4.271, 8.438], [2.868, 0.084, 5.535], [5.616, 8.594, 6.029], [9.694, 3.266, 10.72], [0.703, 9.109, 5.953], [5.177, 5.393, 9.598], [0.821, 2.623, 13.476], [4.712, 9.941, 9.675], [10.112, 3.799, 6.104], [2.79, 1.127, 12.474], [3.756, 6.037, 9.071], [1.507, 2.741, 7.708], [4.072, 2.702, 9.677], [0.771, 9.926, 13.037], [6.604, 7.982, 12.248], [3.679, 7.438, 9.906], [8.087, 10.022, 16.849], [5.51, 9.288, 15.92], [10.303, 1.15, 22.408], [8.555, 10.534, 22.121], [10.441, 3.745, 19.104], [6.803, 10.212, 23.933], [8.554, 7.81, 21.929], [8.551, 2.56, 21.922], [1.916, 6.031, 16.35], [1.566, 8.125, 15.982], [10.315, 6.708, 20.336], [5.052, 9.064, 23.51], [6.743, 6.426, 20.353], [7.809, 0.373, 14.023], [1.552, 9.066, 23.514], [1.552, 5.287, 22.124], [5.212, 4.147, 16.289], [5.052, 10.534, 22.119], [8.552, 3.811, 23.508], [6.503, 3.781, 19.178], [8.553, 5.285, 22.122], [7.076, 8.761, 19.413], [8.973, 6.62, 16.536], [3.304, 2.519, 23.877], [3.307, 7.77, 23.886], [10.443, 5.512, 15.905], [6.802, 6.399, 22.413], [3.204, 1.258, 20.295], [7.378, 9.36, 15.167], [10.281, 1.482, 20.301], [5.05, 5.286, 22.122], [6.799, 7.771, 23.881], [6.802, 2.519, 23.876], [3.351, 3.766, 19.574], [3.342, 6.957, 20.316], [5.049, 7.811, 21.926], [4.549, 9.406, 18.886], [5.05, 2.56, 21.922], [10.299, 2.518, 23.88], [1.552, 10.535, 22.121], [3.302, 1.15, 22.407], [1.549, 7.813, 21.931], [3.284, 9.396, 13.779], [8.725, 2.627, 19.695], [8.554, 9.063, 23.512], [4.989, 2.668, 19.822], [3.301, 10.212, 23.934], [1.549, 2.562, 21.924], [5.051, 3.811, 23.508], [10.304, 10.21, 23.937], [10.3, 7.768, 23.89], [1.532, 7.533, 19.711], [10.302, 6.401, 22.416], [1.581, 2.831, 19.842], [1.551, 3.813, 23.51], [6.804, 1.148, 22.406], [3.301, 6.401, 22.414], [3.552, 8.836, 15.6], [8.2, 5.808, 18.268], [3.019, 10.542, 16.53], [6.851, 1.364, 20.173], [8.456, 7.311, 19.683], [5.202, 7.691, 19.749], [6.32, 5.125, 17.701], [6.802, 4.959, 23.935], [9.562, 7.928, 18.026], [1.513, 9.33, 18.799], [9.101, 8.203, 15.279], [3.671, 6.682, 15.343], [10.302, 4.958, 23.938], [3.035, 10.66, 18.55], [3.3, 4.959, 23.937], [3.603, 2.619, 16.409], [10.519, 9.545, 16.869], [4.764, 1.549, 18.123], [8.086, 8.751, 12.084], [8.639, 2.143, 17.857], [7.199, 5.871, 15.889], [10.492, 1.003, 15.824], [3.506, 2.844, 14.246], [5.42, 5.624, 14.569], [5.153, 6.59, 18.104], [0.155, 7.208, 13.141], [10.582, 2.912, 16.943], [6.581, 10.554, 18.308], [1.752, 1.845, 18.075], [5.677, 1.763, 12.533], [1.795, 6.345, 18.202], [9.954, 0.936, 13.808], [2.035, 4.035, 16.43]]}, "notes_on_the_results": {"known_limit": "Where our DFT code holds a lanthanide's 4f shell in the core, it uses pslibrary's PAW files with an added f projector. That projector was set by agreement with VASP, so a repeat in VASP isn't wholly independent. "}, "run_times": ["melt and quench of 2 cells with the learned potential PET-MAD, 64 runs (162 atoms): 2,013 to 7,165 s each on 4 vCPUs (AMD EPYC, Intel Xeon).", "r²SCAN relaxation in our DFT code, 127 runs (162 atoms): 134 to 1,082 s each on 16 vCPUs (AMD EPYC, Intel Xeon).", "HSE06 single point in our DFT code, 4 runs (162 atoms): 441 to 840 s each on 16 vCPUs (AMD EPYC, Intel Xeon)."]}